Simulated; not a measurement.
{"formula": "Ca4In5Sn2", "space_group": "P2/m", "property": "plasma frequency and Fermi velocity", "method": {"name": "r²SCAN", "program": "The DFT code and BoltzTraP2 26.3.1", "known_error": "In our tests on 28 metals, its plasma frequencies missed the measured ones by 13% in the median and were mostly too high, most of all in the magnets Fe and FeSn, at 1.7 and 2.6 times the measured."}, "notes": ["BoltzTraP2 interpolated the bands from 3900 irreducible k-points. The sums over the Fermi surface are at 300 K, without spin–orbit coupling. The plasma frequency is Drude's, unscreened. All electrons are taken to have one mean free path λ, which isn't calculated. Correlations that make electrons heavier are left out."], "values": {"plasma_frequency_eV": 4.41, "rms_fermi_velocity_1e5_m_per_s": 6.34, "resistivity_times_mean_free_path_1e-16_ohm_m2": 17.6, "lowest_plasma_frequency_eV": 3.41, "highest_plasma_frequency_eV": 5.8, "resistivity_times_mean_free_path_along_best_axis_1e-16_ohm_m2": 11.2, "resistivity_times_mean_free_path_along_worst_axis_1e-16_ohm_m2": 25.8}, "structure": {"cell": {"a": 8.278, "b": 3.496, "c": 10.429, "beta": 94.82}, "sites": [["Ca", "2m", 0.2168, 0, 0.5553], ["Ca", "2m", 0.3283, 0, 0.1102], ["In", "1b", 0, 0.5, 0], ["In", "2n", 0.0496, 0.5, 0.2927], ["In", "2n", 0.3053, 0.5, 0.8375], ["Sn", "2n", 0.4409, 0.5, 0.364]], "relaxed_in": "r²SCAN", "starting_structure": "a calculated one from the Alexandria database"}, "ground_state": {"method": "r²SCAN", "program": "dft", "energy_above_hull_meV_per_atom": 146, "magnetic_order": "none"}, "notes_on_the_results": {"notes": ["The plasma frequency is 5.80 eV along b, 3.62 at 3° from the normal to the bc plane and 3.41 at 3° from c, with a root mean square of 4.41. On their own k-mesh, these sums have 0.51 states per eV and atom at the Fermi level.", "The resistivity times λ is 11.2 × 10⁻¹⁶ Ω m² along b, 23.7 at 25° from [101] and 25.8 at 11° from [10−1], with a harmonic mean of 17.6."]}, "run_times": {"this_property": ["r²SCAN single point with band energies, 10 runs (11 atoms, 144 k-points): from 11 s (bands at 78 k-points) to 1.8 min (bands at 1,950 k-points) on 16 vCPUs, summing to 5.4 min.", "BoltzTraP2, band interpolation and Boltzmann transport, 4 runs (11 atoms): from 5 s (7 bands, 78 irreducible k-points) to 13 s (8 bands, 1,370 irreducible k-points) on 4 vCPUs (Intel Xeon), summing to 30 s.", "BoltzTraP2, band interpolation and Boltzmann transport (11 atoms, 8 bands, 3,900 irreducible k-points): 34 s on 32 vCPUs (AMD EPYC).", "Together these used 1.8 vCPU-hours."]}}